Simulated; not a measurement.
{"formula": "Sb4Se3S3", "space_group": "Pmc2_1", "property": "doping limits", "method": {"name": "r²SCAN+rVV10 supercells of the charged native defects, at one k-point, corrected for their size, and set against HSE06's band edges", "program": "VASP 6.6.1, with our DFT code for the band edges and the permittivity, and pydefect 0.10.1 for the correction", "known_error": "Where two crystals' limits differed by 0.75 eV or more, the one with the lower value had reached the higher measured carrier density in 26 of 26 p-type pairs, mostly against three oxides, and 36 of 47 n-type ones, and in wide gaps the limits can be too hopeful by 0.7 eV or more."}, "notes": ["A limit is the Fermi level at which the first of these native defects costs nothing, and says nothing of whether a dopant dissolves or is shallow.", "The remaining notes are on the crystal's structure and ground state.", "Without spin–orbit coupling, a narrow gap in r²SCAN+rVV10 of a compound of Sb, Te, Hg or Tl can be too wide as well as too narrow."], "caution": "Some of these results are doubtful; see the notes after them.", "structure": {"cell": {"a": 3.913, "b": 11.407, "c": 11.611}, "sites": [["Sb", "2a", 0, 0.0885, 0], ["Sb", "2a", 0, 0.2937, 0.3222], ["Sb", "2b", 0.5, 0.2098, 0.6225], ["Sb", "2b", 0.5, 0.4212, 0.9395], ["Se", "2a", 0, 0.049, 0.6869], ["Se", "2a", 0, 0.3815, 0.5285], ["Se", "2b", 0.5, 0.1233, 0.4152], ["S", "2a", 0, 0.3099, 0.8472], ["S", "2b", 0.5, 0.1968, 0.0932], ["S", "2b", 0.5, 0.4454, 0.2651]], "relaxed_in": "r²SCAN+rVV10", "starting_structure": "a calculated one from the Materials Project"}, "values": {"host_band_gap_eV": 1.49, "p_type_limit_above_valence_band_eV": 0.25, "n_type_limit_below_conduction_band_eV": 0.31, "growth_for_these_limits": "the best for each doping"}, "ground_state": {"method": "r²SCAN+rVV10", "program": "our DFT code", "energy_above_hull_meV_per_atom": 7, "magnetic_order": "none"}, "notes_on_the_results": {"notes": ["The limits are from vacancies of Sb, Se and S; interstitial Sb, Se and S; the antisites S on Sb, Se on Sb, Sb on S and Sb on Se. Of the sites of Sb, only three were calculated. Net charges are in brackets, with any spin. With its electrons paired, each is taken at its usual charges. Unpaired electrons are tried where one of those states has a level for them. A listed state needn't be the defect's stable one anywhere in the gap, and at a high charge may include carriers that the host traps beside it. The supercell has 60 atoms, and its images lie 11.4 Å apart. There, at one mean-value k-point, away from Γ, VASP relaxed 43 defect structures with PBEsol, and then, with r²SCAN+rVV10, each defect's best at each charge that it held. A relaxation stops, often at its first step in the second functional, once it is predicted to gain under 4 meV more in the first or 8 meV in the second, and that gain is counted. One that runs out of steps may have up to 50 meV left. The size correction (after Kumagai and Oba) uses a static permittivity of 12 to 130 by axis.", "Aligned by the mean electrostatic potential, HSE06's valence-band top lies 0.21 eV below r²SCAN+rVV10's, and its conduction-band bottom 0.15 eV above r²SCAN+rVV10's, whose gap is 1.13 eV with the supercell's settings. These values leave out spin–orbit coupling, which narrows the ground state's gap by 0.05 eV. The chemical potentials are bounded by the crystal's competing phases, calculated in our DFT code with r²SCAN+rVV10 at 0 K. Any lower form of its own formula is ignored. These energies put the crystal 7 meV per atom above its competing phases of other formulas, which is within the functional's error, so it is taken as level with them, which narrows the chemical potentials' range or fixes them.", "p-type limit: 0.25 eV, counted from the valence-band top into the gap. With the Fermi level there, interstitial Sb (5+) costs nothing. By HSE06's edges that is too near the edge to tell whether p-type doping is hindered. This is with chemical potentials, counted from the elements at 0 K, of −0.72 eV for Sb, 0.00 eV for Se and −0.05 eV for S, in equilibrium with elemental Se, solid Sb₂S₃ from the Materials Project and solid Sb₂Se₃ from the Materials Project.", "In that growth, with the Fermi level at the valence-band top, the formation energies, in the order in which the donors would pin it, are −1.27 eV for interstitial Sb (5+), −0.43 eV for the S vacancy (2+), −0.57 eV for interstitial Sb (3+), −0.35 eV for the Se vacancy (2+), −0.22 eV for interstitial Sb (4+, spin 1/2), 0.10 eV for Se on Sb (+), 0.65 eV for interstitial Sb (2+, spin 1/2) and 0.52 eV for S on Sb (+). Where a defect costs more at a greater charge, by these energies it never takes that charge with the Fermi level in the gap. Interstitial Sb (5+) has 1 S at 2.42 Å and 3 Se at 2.61 to 2.93 Å, and one Se atom has moved 1.1 Å away from it.", "n-type limit: 0.31 eV, counted from the conduction-band bottom into the gap. With the Fermi level there, the Sb vacancy (3−) costs nothing. This is with chemical potentials, counted from the elements at 0 K, of 0.00 eV for Sb, −0.48 eV for Se and −0.53 eV for S, in equilibrium with elemental Sb, solid Sb₂S₃ from the Materials Project and solid Sb₂Se₃ from the Materials Project.", "In that growth, with the Fermi level at the conduction-band bottom, the formation energies, in the order in which the acceptors would pin it, are −0.92 eV for the Sb vacancy (3−), 0.20 eV for the S vacancy (2−), 0.24 eV for the Se vacancy (2−), 0.14 eV for Sb on Se (−), 0.15 eV for Sb on S (−), 0.66 eV for interstitial S (2−), 1.02 eV for interstitial Se (2−), 0.80 eV for the S vacancy (−, spin 1/2), 0.94 eV for the Se vacancy (−, spin 1/2), 1.60 eV for interstitial S (−, spin 1/2) and 1.75 eV for interstitial Se (−, spin 1/2). Around the Sb vacancy (3−), its 3 nearest S (at first 2.53 to 2.57 Å away) move by up to 0.4 Å outwards."]}, "run_times": {"this_property": ["Our DFT code, r²SCAN single point, 2 runs (20 atoms): 11 s (20 k-points) and 1.7 min (90 k-points) on 4 vCPUs.", "Our DFT code, r²SCAN single point with band energies, 3 runs (20 atoms): from 8 s (48 k-points, bands at 4 k-points) to 37 s (20 k-points, bands at 60 k-points) on 16 vCPUs, summing to 73 s.", "Our DFT code, r²SCAN single point with band energies (20 atoms, 20 k-points, bands at 13 k-points): 23 s on 4 vCPUs (AMD EPYC 9R45).", "Our DFT code, HSE06 single point with band energies (20 atoms, 32 k-points, bands at 2 k-points): 2.9 min on 32 vCPUs (AMD EPYC).", "Our DFT code, r²SCAN DFPT Γ-point phonons, permittivity and Born charges with their ground state (20 atoms, 40 k-points, 160-point k-mesh for the density and further k-points of its own for the field's response): 13 s on one H100 GPU.", "Our DFT code, r²SCAN DFPT Γ-point phonons with their ground state (20 atoms, 162 k-points): 4.8 min on 16 vCPUs (AMD EPYC).", "pydefect, finite-size charge corrections, 62 runs: 2 to 4 s each on 4 vCPUs, summing to 3.4 min.", "Its runs, timed or not, include those on the perfect crystal, and any on an element, but not those behind its hull of competing phases."]}}